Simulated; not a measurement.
{"formula": "SrLaCuS3", "space_group": "Pnma", "property": "phonon spectrum", "method": {"name": "harmonic phonons by finite displacements in r²SCAN", "program": "The DFT code for the forces and phonopy 4.13 for the interpolation, with our own scripts for the force constants and sums", "known_error": "In our tests of r²SCAN on insulators without moments, the highest optical frequency at Γ, without any longitudinal shift, was typically 1.3% from the measured one (91 crystals) and the entropy at 298 K 1.2% (62), with nine in ten within about 6 and 4%, but one soft polar mode was 30% too low."}, "notes": ["The force constants are from frozen waves at 8 distinct wavevectors, on a superlattice that is at least 8 Å across.", "The LO–TO splitting is from Born charges and ε∞ found by perturbation theory with r²SCAN.", "The optical frequencies at Γ are without the shift of the longitudinal modes.", "On a superlattice under 10 Å across the displacements may be off by 5% or more, since it has few of the long waves on which they rest.", "The sums over the modes are given whether or not the crystal survives to each temperature, and leave out anharmonicity and thermal expansion.", "An instability between the calculated wavevectors could be missed, as could a weak one to a uniform strain.", "The Debye temperature is that of a Debye spectrum with the same mean frequency, and can lie far from the usual one, which rests on the sound waves.", "The dispersion's lines are in the reciprocal axes of the conventional cell, and run from Γ up to the wave that doubles the primitive cell. A point with * is interpolated, which is least sure for the lowest branches, and can make a real mode imaginary. At ζ = 0 the longitudinal modes have their shift for that direction. On a superlattice under 10 Å across, a low mode with * can be off by half or more, as one was in our test of HfVGe.", "Wavevectors q are in the reciprocal axes of the conventional cell.", "The remaining notes are on the crystal's structure and ground state.", "r²SCAN puts Cu's and Ag's filled d levels too high, so such a compound's gap is typically 0.6 to 1.1 eV too narrow, and can close."], "caution": "The crystal's structure or ground state is in some doubt; see the notes after the results.", "values": {"has_imaginary_modes": false, "highest_frequency_cm-1": 308, "optical_frequencies_at_gamma_cm-1": [60, 62, 65, 65, 75, 75, 78, 78, 78, 80, 82, 82, 82, 90, 91, 96, 96, 99, 100, 102, 105, 106, 108, 109, 114, 115, 119, 125, 128, 138, 139, 144, 151, 184, 186, 187, 187, 188, 189, 191, 191, 194, 197, 201, 202, 202, 202, 214, 214, 217, 221, 233, 244, 248, 252, 258, 259, 260, 262, 264, 267, 280, 282, 283, 294, 295, 296, 298, 299], "highest_longitudinal_frequency_at_gamma_cm-1": 303, "frequencies_at_zone_boundary_cm-1": {"q = (1/2, 0, 0)": [37, 37, 43, 43, 68, 68, 69, 69, 74, 74, 75, 75, 77, 77, 82, 82, 90, 90, 93, 93, 96, 96, 105, 105, 107, 107, 114, 114, 121, 121, 128, 128, 137, 137, 146, 146, 186, 186, 187, 187, 189, 189, 192, 192, 197, 197, 202, 202, 209, 209, 214, 214, 225, 225, 248, 248, 259, 259, 260, 260, 261, 261, 268, 268, 280, 280, 289, 289, 296, 296, 301, 301], "q = (0, 0, 1/2)": [40, 40, 41, 41, 63, 63, 67, 67, 72, 72, 74, 74, 77, 77, 80, 80, 93, 93, 100, 100, 101, 101, 102, 102, 103, 103, 107, 107, 124, 124, 128, 128, 140, 140, 150, 150, 187, 187, 188, 188, 189, 189, 193, 193, 193, 193, 202, 202, 202, 202, 216, 216, 231, 231, 242, 242, 259, 259, 261, 261, 261, 261, 273, 273, 281, 281, 290, 290, 295, 295, 299, 299], "q = (1/2, 0, 1/2)": [49, 49, 51, 51, 51, 51, 54, 54, 77, 77, 80, 80, 86, 86, 87, 87, 91, 91, 93, 93, 101, 101, 102, 102, 103, 103, 110, 110, 118, 118, 126, 126, 140, 140, 149, 149, 188, 188, 188, 188, 188, 188, 193, 193, 193, 193, 202, 202, 208, 208, 208, 208, 227, 227, 245, 245, 260, 260, 260, 260, 265, 265, 272, 272, 280, 280, 288, 288, 296, 296, 301, 301], "q = (0, 1/2, 1/2)": [75, 75, 80, 80, 81, 81, 83, 83, 88, 88, 92, 92, 95, 95, 98, 98, 101, 101, 101, 101, 107, 107, 113, 113, 119, 119, 122, 122, 126, 126, 134, 134, 143, 143, 154, 154, 186, 186, 189, 189, 190, 190, 199, 199, 208, 208, 210, 210, 219, 219, 222, 222, 236, 236, 243, 243, 244, 244, 253, 253, 263, 263, 267, 267, 273, 273, 280, 280, 299, 299, 308, 308], "q = (0, 1/2, 0)": [75, 75, 76, 76, 83, 83, 83, 83, 86, 86, 89, 89, 98, 98, 100, 100, 101, 101, 101, 101, 108, 108, 110, 110, 118, 118, 120, 120, 129, 129, 136, 136, 149, 149, 149, 149, 189, 189, 189, 189, 190, 190, 197, 197, 203, 203, 208, 208, 219, 219, 224, 224, 236, 236, 242, 242, 250, 250, 252, 252, 255, 255, 268, 268, 278, 278, 278, 278, 298, 298, 308, 308], "q = (1/2, 1/2, 0)": [78, 78, 78, 78, 82, 82, 82, 82, 90, 90, 90, 90, 95, 95, 95, 95, 100, 100, 100, 100, 112, 112, 112, 112, 116, 116, 116, 116, 133, 133, 133, 133, 149, 149, 149, 149, 188, 188, 188, 188, 197, 197, 197, 197, 203, 203, 203, 203, 222, 222, 222, 222, 241, 241, 241, 241, 251, 251, 251, 251, 261, 261, 261, 261, 277, 277, 277, 277, 304, 304, 304, 304], "q = (1/2, 1/2, 1/2)": [80, 80, 80, 80, 83, 83, 83, 83, 90, 90, 90, 90, 95, 95, 95, 95, 99, 99, 99, 99, 111, 111, 111, 111, 121, 121, 121, 121, 127, 127, 127, 127, 150, 150, 150, 150, 189, 189, 189, 189, 195, 195, 195, 195, 204, 204, 204, 204, 222, 222, 222, 222, 242, 242, 242, 242, 250, 250, 250, 250, 263, 263, 263, 263, 275, 275, 275, 275, 304, 304, 304, 304]}, "dispersion_cm-1": {"(ζ, 0, 0)": {"ζ = 0": [0, 0, 0, 60, 62, 65, 65, 75, 75, 78, 78, 78, 80, 82, 82, 82, 90, 91, 96, 96, 99, 100, 102, 105, 106, 108, 114, 114, 118, 119, 125, 128, 138, 139, 144, 151, 184, 186, 187, 188, 189, 191, 191, 194, 194, 197, 202, 202, 202, 214, 214, 217, 221, 233, 244, 247, 248, 258, 259, 260, 262, 264, 267, 278, 280, 282, 285, 294, 295, 296, 298, 303], "ζ = 1/4*": [19, 22, 37, 51, 60, 64, 70, 71, 73, 75, 77, 77, 78, 82, 82, 84, 91, 94, 94, 95, 98, 99, 103, 105, 106, 106, 113, 116, 117, 118, 126, 131, 138, 138, 144, 149, 185, 187, 188, 188, 189, 190, 191, 193, 195, 196, 202, 202, 205, 213, 214, 216, 219, 231, 244, 249, 254, 258, 259, 260, 261, 262, 267, 274, 280, 282, 286, 292, 296, 296, 299, 303], "ζ = 1/2": [37, 37, 43, 43, 68, 68, 69, 69, 74, 74, 75, 75, 77, 77, 82, 82, 90, 90, 93, 93, 96, 96, 105, 105, 107, 107, 114, 114, 121, 121, 128, 128, 137, 137, 146, 146, 186, 186, 187, 187, 189, 189, 192, 192, 197, 197, 202, 202, 209, 209, 214, 214, 225, 225, 248, 248, 259, 259, 260, 260, 261, 261, 268, 268, 280, 280, 289, 289, 296, 296, 301, 301]}, "(0, ζ, 0)": {"ζ = 0": [0, 0, 0, 60, 62, 65, 65, 75, 75, 78, 78, 78, 80, 82, 82, 82, 90, 91, 96, 96, 99, 100, 102, 105, 107, 108, 109, 114, 115, 119, 125, 128, 138, 139, 144, 151, 184, 186, 187, 188, 189, 190, 191, 194, 197, 201, 202, 202, 202, 214, 214, 217, 221, 233, 244, 247, 248, 252, 258, 259, 262, 264, 267, 280, 282, 283, 288, 294, 295, 296, 298, 299], "ζ = 1/4*": [51, 56, 67, 71, 71, 80, 84, 86, 87, 87, 88, 91, 92, 92, 92, 96, 101, 102, 102, 104, 104, 107, 109, 110, 112, 114, 115, 117, 125, 128, 129, 129, 130, 134, 139, 141, 180, 185, 188, 189, 192, 192, 198, 199, 201, 202, 206, 210, 214, 218, 219, 221, 222, 234, 235, 244, 245, 251, 259, 259, 261, 263, 269, 272, 274, 281, 284, 284, 294, 296, 301, 301], "ζ = 1/2": [75, 75, 76, 76, 83, 83, 83, 83, 86, 86, 89, 89, 98, 98, 100, 100, 101, 101, 101, 101, 108, 108, 110, 110, 118, 118, 120, 120, 129, 129, 136, 136, 149, 149, 149, 149, 189, 189, 189, 189, 190, 190, 197, 197, 203, 203, 208, 208, 219, 219, 224, 224, 236, 236, 242, 242, 250, 250, 252, 252, 255, 255, 268, 268, 278, 278, 278, 278, 298, 298, 308, 308]}, "(0, 0, ζ)": {"ζ = 0": [0, 0, 0, 60, 62, 65, 65, 75, 75, 78, 78, 78, 81, 82, 82, 82, 90, 91, 96, 96, 100, 101, 102, 105, 106, 108, 109, 114, 115, 119, 125, 129, 138, 144, 146, 151, 184, 186, 187, 187, 188, 191, 191, 194, 195, 201, 202, 202, 202, 214, 214, 217, 221, 233, 240, 248, 252, 258, 259, 260, 262, 264, 267, 278, 280, 282, 283, 295, 296, 296, 299, 300], "ζ = 1/4*": [21, 21, 33, 55, 57, 63, 67, 73, 74, 74, 76, 78, 79, 80, 81, 88, 90, 93, 95, 98, 98, 99, 104, 104, 105, 107, 108, 109, 119, 122, 125, 131, 139, 143, 149, 149, 184, 187, 187, 188, 188, 190, 192, 193, 195, 198, 202, 202, 202, 204, 214, 219, 225, 234, 239, 246, 255, 258, 259, 260, 261, 263, 269, 277, 281, 282, 285, 294, 295, 295, 299, 299], "ζ = 1/2": [40, 40, 41, 41, 63, 63, 67, 67, 72, 72, 74, 74, 77, 77, 80, 80, 93, 93, 100, 100, 101, 101, 102, 102, 103, 103, 107, 107, 124, 124, 128, 128, 140, 140, 150, 150, 187, 187, 188, 188, 189, 189, 193, 193, 193, 193, 202, 202, 202, 202, 216, 216, 231, 231, 242, 242, 259, 259, 261, 261, 261, 261, 273, 273, 281, 281, 290, 290, 295, 295, 299, 299]}}, "density_of_states": {"bin_width_cm-1": 20, "percent_of_modes": [0, 0, 2, 8, 16, 13, 8, 3, 0, 11, 9, 5, 8, 9, 6, 2]}, "mean_frequency_cm-1": 169, "mean_frequency_by_element_cm-1": {"Sr": 113, "La": 109, "Cu": 117, "S": 225}, "debye_temperature_of_the_mean_frequency_K": 324, "widest_gap_cm-1": 26, "branch_groups": [{"branches": 36, "range_cm-1": [0, 154], "kinetic_energy_percent": {"Sr": 32, "La": 30, "Cu": 29}}, {"branches": 36, "range_cm-1": [180, 308], "kinetic_energy_percent": {"S": 91}}], "zero_point_energy_meV_per_atom": 31.4, "vibrational_free_energy_meV_per_atom": {"50 K": 31, "100 K": 27, "200 K": 8, "298 K": -22, "600 K": -157, "1000 K": -395}, "vibrational_entropy_J_per_K_mol_atoms": {"50 K": 3.5, "100 K": 11.5, "200 K": 24.7, "298 K": 33.7, "600 K": 50.6, "1000 K": 63.2}, "isochoric_heat_capacity_J_per_K_mol_atoms": {"50 K": 7.4, "100 K": 15.7, "200 K": 21.7, "298 K": 23.4, "600 K": 24.5, "1000 K": 24.8}, "isochoric_specific_heat_at_298_K_J_per_g_K": 0.363, "mean_on_site_force_constant_N_per_m": {"Sr": 72, "La": 115, "Cu": 61, "S": 101}, "rms_displacement_along_one_axis_at_298_K_Å": {"Sr": 0.095, "La": 0.083, "Cu": 0.112, "S": 0.089}, "rms_displacement_along_one_axis_at_0_K_Å": {"Sr": 0.043, "La": 0.036, "Cu": 0.051, "S": 0.051}, "rms_displacement_by_axis_at_298_K_Å": {"Sr": {"a": 0.099, "b": 0.089, "c": 0.096}, "La": {"a": 0.085, "b": 0.079, "c": 0.087}, "Cu": {"a": 0.105, "b": 0.118, "c": 0.113}, "S": {"a": 0.088, "b": 0.089, "c": 0.09}}}, "structure": {"cell": {"a": 11.231, "b": 4.118, "c": 11.628}, "sites": [["Sr", "4c", 0.1804, 0.25, 0.0088], ["La", "4c", 0.0114, 0.25, 0.6826], ["Cu", "4c", 0.2549, 0.25, 0.2893], ["S", "4c", 0.1173, 0.25, 0.4415], ["S", "4c", 0.2768, 0.25, 0.6967], ["S", "4c", 0.4476, 0.25, 0.3592]], "relaxed_in": "r²SCAN", "starting_structure": "a calculated one from the Materials Project"}, "ground_state": {"method": "r²SCAN", "program": "dft", "energy_above_hull_meV_per_atom": 0, "magnetic_order": "none"}, "notes_on_the_results": {"notes": ["The zone's boundary is listed only where a wave doubles the cell. The softest mode there has 40% of its kinetic energy on La, 22% on S, 20% on Sr and 17% on Cu, and moves the atoms mostly along b.", "The remaining notes are on the crystal's structure and ground state.", "Learned potentials relaxed some other structures of this formula and put them higher, and DFT didn't calculate them, so one may still be lower."]}, "run_times": {"this_property": ["r²SCAN single point (24 atoms, 48 k-points): 50 s on 4 vCPUs (AMD EPYC).", "r²SCAN single point, 98 runs: from 17 s (24 atoms, 48 k-points) to 58 s (48 atoms, 24 k-points) on 16 vCPUs (AMD EPYC), summing to 66 min.", "r²SCAN DFPT permittivity and Born charges with their ground state (24 atoms, 40 k-points, further k-points of its own for the field's response): 1.9 min on 16 vCPUs (AMD EPYC).", "phonopy, phonon spectrum and thermal properties from given force constants (24 atoms): 6 s on 4 vCPUs (Intel Xeon).", "phonopy, phonon density of states from given force constants (24 atoms): 2 s on 4 vCPUs (Intel Xeon).", "phonopy, phonon dispersion from given force constants (24 atoms): 2 s on 4 vCPUs (Intel Xeon).", "Together these used 18 vCPU-hours."]}}